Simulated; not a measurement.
{"formula": "K3I2Br", "space_group": "P-3m1", "property": "phonon spectrum", "method": {"name": "harmonic phonons by finite displacements in r²SCAN+rVV10", "program": "The DFT code for the forces and phonopy 4.13 for the interpolation, with our own scripts for the force constants and sums", "known_error": "In our tests of r²SCAN on insulators without moments, the highest optical frequency at Γ, without any longitudinal shift, was typically 1.3% from the measured one (91 crystals) and the entropy at 298 K 1.2% (62), with nine in ten within about 6 and 4%, but one soft polar mode was 30% too low."}, "notes": ["The force constants are from frozen waves at 8 distinct wavevectors, on a superlattice that is at least 16 Å across.", "The LO–TO splitting is from Born charges and ε∞ found by perturbation theory with r²SCAN.", "The optical frequencies at Γ are without the shift of the longitudinal modes.", "The sums over the modes are given whether or not the crystal survives to each temperature, and leave out anharmonicity and thermal expansion.", "An instability between the calculated wavevectors could be missed, as could a weak one to a uniform strain.", "The Debye temperature is that of a Debye spectrum with the same mean frequency, and can lie far from the usual one, which rests on the sound waves.", "The dispersion's lines are in the reciprocal axes of the conventional cell, and run from Γ up to the wave that doubles the primitive cell. A point with * is interpolated, which is least sure for the lowest branches, and can make a real mode imaginary. At ζ = 0 the longitudinal modes have their shift for that direction.", "The values leave out spin–orbit coupling.", "The remaining notes are on the crystal's structure and ground state.", "The gap of a halide in r²SCAN+rVV10 is typically 25 to 35% too narrow, by our tests.", "With spin–orbit coupling a gap in r²SCAN+rVV10 is usually too narrow, so it needn't be nearer the real one than the gap without."], "values": {"has_imaginary_modes": false, "highest_frequency_cm-1": 152, "optical_frequencies_at_gamma_cm-1": [48, 48, 55, 55, 61, 70, 105, 105, 106, 106, 114, 114, 114, 142, 145], "highest_longitudinal_frequency_at_gamma_cm-1": 152, "frequencies_at_zone_boundary_cm-1": {"A": [27, 27, 29, 29, 33, 38, 63, 63, 78, 101, 101, 111, 111, 113, 113, 139, 148, 150], "M": [32, 33, 51, 53, 59, 60, 62, 68, 79, 105, 106, 108, 110, 118, 118, 124, 131, 135], "L": [36, 44, 44, 49, 54, 60, 64, 69, 82, 100, 100, 113, 116, 117, 118, 122, 125, 140]}, "dispersion_cm-1": {"(ζ, 0, 0)": {"ζ = 0": [0, 0, 0, 48, 48, 55, 55, 61, 70, 105, 105, 106, 106, 114, 114, 142, 145, 151], "ζ = 1/8*": [16, 18, 29, 41, 44, 51, 60, 69, 72, 101, 105, 110, 112, 114, 114, 137, 139, 149], "ζ = 1/4*": [30, 35, 38, 39, 44, 54, 64, 72, 75, 100, 109, 112, 112, 115, 119, 127, 128, 144], "ζ = 3/8*": [34, 36, 45, 48, 52, 61, 63, 72, 78, 102, 106, 110, 114, 117, 117, 123, 129, 138], "ζ = 1/2": [32, 33, 51, 53, 59, 60, 62, 68, 79, 105, 106, 108, 110, 118, 118, 124, 131, 135]}, "(ζ, ζ, 0)": {"ζ = 0": [0, 0, 0, 48, 48, 55, 55, 61, 70, 105, 105, 106, 106, 114, 114, 142, 145, 151], "ζ = 1/6": [27, 37, 37, 50, 53, 57, 62, 70, 72, 105, 107, 107, 115, 119, 119, 125, 125, 141], "ζ = 1/4*": [38, 44, 45, 55, 56, 59, 65, 68, 77, 101, 110, 111, 116, 117, 119, 124, 124, 130], "ζ = 1/3": [45, 47, 47, 53, 53, 62, 64, 75, 75, 106, 106, 108, 120, 120, 120, 122, 122, 124], "ζ = 1/2": [32, 33, 51, 53, 59, 60, 62, 68, 79, 105, 106, 108, 110, 118, 118, 124, 131, 135]}, "(0, 0, ζ)": {"ζ = 0": [0, 0, 0, 48, 48, 55, 55, 61, 70, 105, 105, 106, 106, 114, 114, 142, 145, 152], "ζ = 1/8*": [7, 7, 9, 46, 46, 57, 57, 57, 72, 104, 104, 107, 107, 114, 114, 141, 145, 152], "ζ = 1/4*": [14, 14, 18, 41, 41, 51, 60, 60, 75, 102, 102, 109, 109, 114, 114, 140, 146, 151], "ζ = 3/8*": [21, 21, 26, 35, 35, 44, 62, 62, 77, 101, 101, 110, 110, 113, 113, 139, 147, 150], "ζ = 1/2": [27, 27, 29, 29, 33, 38, 63, 63, 78, 101, 101, 111, 111, 113, 113, 139, 148, 150]}}, "density_of_states": {"bin_width_cm-1": 10, "percent_of_modes": [0, 1, 3, 7, 10, 11, 10, 8, 0, 0, 13, 19, 10, 5, 2, 0]}, "mean_frequency_cm-1": 85, "mean_frequency_by_element_cm-1": {"K": 108, "I": 58, "Br": 72}, "debye_temperature_of_the_mean_frequency_K": 164, "widest_gap_cm-1": 18, "branch_groups": [{"branches": 9, "range_cm-1": [0, 82], "kinetic_energy_percent": {"I": 58, "Br": 28, "K": 14}}, {"branches": 9, "range_cm-1": [100, 152], "kinetic_energy_percent": {"K": 86}}], "zero_point_energy_meV_per_atom": 15.9, "vibrational_free_energy_meV_per_atom": {"50 K": 14, "100 K": 4, "200 K": -30, "298 K": -76, "600 K": -262, "1000 K": -569}, "vibrational_entropy_J_per_K_mol_atoms": {"50 K": 11.0, "100 K": 24.2, "200 K": 40.2, "298 K": 49.9, "600 K": 67.2, "1000 K": 79.9}, "isochoric_heat_capacity_J_per_K_mol_atoms": {"50 K": 15.4, "100 K": 21.7, "200 K": 24.1, "298 K": 24.5, "600 K": 24.8, "1000 K": 24.9}, "isochoric_specific_heat_at_298_K_J_per_g_K": 0.326, "mean_on_site_force_constant_N_per_m": {"K": 28, "I": 30, "Br": 28}, "rms_displacement_along_one_axis_at_298_K_Å": {"K": 0.177, "I": 0.173, "Br": 0.171}, "rms_displacement_along_one_axis_at_0_K_Å": {"K": 0.068, "I": 0.052, "Br": 0.058}, "rms_displacement_by_axis_at_298_K_Å": {"K": {"c": 0.177, "perpendicular to c": 0.177}, "I": {"c": 0.173, "perpendicular to c": 0.174}, "Br": {"c": 0.174, "perpendicular to c": 0.17}}}, "structure": {"cell": {"a": 4.842, "c": 11.87}, "sites": [["K", "1a", 0, 0, 0], ["K", "2d", "1/3", "2/3", 0.3495], ["I", "2d", "1/3", "2/3", 0.8252], ["Br", "1b", 0, 0, 0.5]], "relaxed_in": "r²SCAN+rVV10", "starting_structure": "a calculated one from the Materials Project"}, "ground_state": {"method": "r²SCAN+rVV10", "program": "dft", "energy_above_hull_meV_per_atom": 5, "magnetic_order": "none"}, "notes_on_the_results": {"notes": ["The zone's boundary is listed only where a wave doubles the cell. The softest mode there has 79% of its kinetic energy on I and 21% on K, and moves the atoms mostly perpendicular to c."]}, "run_times": {"this_property": ["r²SCAN+rVV10 single point, 9 runs (6 atoms, 72 k-points): 7 to 11 s each on 4 vCPUs (AMD EPYC), summing to 95 s.", "r²SCAN+rVV10 single point, 33 runs: from 6 s (12 atoms, 36 k-points) to 75 s (36 atoms, 12 k-points) on 16 vCPUs, summing to 12 min.", "r²SCAN DFPT permittivity and Born charges with their ground state (6 atoms, 50 k-points, further k-points of its own for the field's response): 16 s on 4 vCPUs (Intel Xeon 6975P-C).", "phonopy, phonon spectrum and thermal properties from given force constants (6 atoms): 2 s on 4 vCPUs (AMD EPYC).", "phonopy, phonon density of states from given force constants (6 atoms): 1 s on 4 vCPUs (AMD EPYC).", "phonopy, phonon dispersion from given force constants (6 atoms): 1 s on 4 vCPUs (AMD EPYC).", "Together these used 3.4 vCPU-hours."]}}